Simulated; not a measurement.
{"formula": "PtAuZn2", "space_group": "P4/mmm", "property": "Bader charges", "method": {"name": "r²SCAN, with Bader's analysis of the density", "program": "our DFT code", "known_error": "In our tests on over 100 crystals, our DFT code's and VASP's mean charges of an element differed by 0.01 e in the median, and by about 0.3 e at most, in perchlorates, where our DFT code's match a calculation with all the electrons."}, "notes": ["A Bader charge is not an oxidation state: in a salt it's usually smaller, and in an alloy it also counts how the atoms share the space.", "Our own script averages the atoms' charges, and gives any maximum of the density on a bond between two like atoms of a non-metal or metalloid to those atoms.", "Electrons between the atoms, as in an electride, count as an atom's unless the density has a maximum there.", "The values leave out spin–orbit coupling."], "caution": "The crystal's structure or ground state is in some doubt; see the notes after the results.", "values": {"mean_charges_e": {"Pt": -0.73, "Au": -0.52, "Zn": 0.62}, "mean_basin_volumes_Å3": {"Pt": 18.5, "Au": 19.4, "Zn": 10.9}}, "structure": {"cell": {"a": 2.867, "c": 7.265}, "sites": [["Pt", "1a", 0, 0, 0], ["Au", "1b", 0, 0, 0.5], ["Zn", "2h", 0.5, 0.5, 0.2358]], "relaxed_in": "r²SCAN", "starting_structure": "a calculated one from the Alexandria database"}, "ground_state": {"method": "r²SCAN", "program": "our DFT code", "energy_above_hull_meV_per_atom": 15, "magnetic_order": "none"}, "notes_on_the_results": {"notes": ["The remaining notes are on the crystal's structure and ground state.", "Learned potentials relaxed some other structures of this formula and put them higher, and DFT didn't calculate them, so one may still be lower."]}, "run_times": {"this_property": ["Our DFT code, r²SCAN single point with Bader charges (4 atoms, 3,468 k-points): 21 s on 4 vCPUs (AMD EPYC)."]}}